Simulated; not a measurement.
{"material": "amorphous Mg₀.₈Ga₀.₂O₁.₁ on monolayer WSe₂", "family": "amorphous insulators on monolayer channels", "design": {"channel": "WSe2", "host": "Mg", "guest": "Ga", "share": 0.2, "nitrogen": 0}, "what": "one periodic stack of amorphous Mg₀.₈Ga₀.₂O₁.₁ and monolayer WSe₂, with two interfaces", "formula": "Ga14Mg56W12H8O81Se24", "method": "A stack is periodic, with one perfect trigonal prismatic sheet of 12 formula units between the two faces of a film of the insulator. The film was melted and quenched alone by the learned potential PET-MAD, with every mass set to 25 u, and four hydrogens on each face, which extra anions balance (two H₂O in an oxide). Restraints kept it within 21 Å, the anions apart, and each hydrogen on an anion near its face. That potential, with D3's dispersion, laid the sheet on the film and set the stack's height. Then r²SCAN+rVV10 relaxed its atoms for up to about eight steps at Γ, and r²SCAN at one other k-point lined up the sheet and the film's middle by the potentials at their atoms. The insulator's edges are medians over 6 cells of the glass alone, which PET-MAD quenched and r²SCAN relaxed. They are from PBE0 with 1/ε∞ of exact exchange, in one snapshot of PET-MAD's zero-point and 300 K vibrations. The sheet is cut from the 2H crystal, as r²SCAN+rVV10 relaxes that. Its edges are the free sheet's in HSE06, each moved as spin–orbit coupling moves r²SCAN's. The code is our DFT code, but for the crystal, the spin–orbit shifts and the glass's ε∞, which are VASP's.", "check_against_measurements": {"summary": "This method failed its check, against 20 barriers for holes by photoemission on MoS₂ and WS₂ of one or more layers. A change of insulator was 1.31 eV off (root mean square), where 0.5 was allowed and predicting no change gives 1.28. The values were 1.0 eV off, and the worst, one each of TiO₂ and ZnO, 2.5 eV. Three changes of channel on silica were 0.95 eV off, against 0.57. Six conduction edges by internal photoemission were from 0.4 eV too low to 1.4 eV too high. These figures are from before hydrogen was tethered to the anions in the melt. The channel's gap, which the barrier for electrons subtracts, is unchecked, as are the density, the permittivity and the bonds.", "properties": {}}, "caveats": ["The barriers rest on the dipoles of the film's faces, which the potential and the assumed amount of hydrogen set, and the standard errors leave that out. The potential feels no long-range field, and nothing keeps a film unpolarised. So a stack's barriers are for the film's middle, between faces whose own can differ by 2 eV. An insulator that is grown on a sheet may meet it quite differently, and its screening of the sheet's gap isn't included.", "A stack has a gap if r²SCAN gives it over 0.3 eV at its one k-point. The others are averaged in, and the mean is unsound if they are the majority.", "By our own rule, a cell is partly crystallised if its cations' strongest Bragg peak is over half a perfect crystal's. Glassy ones have 0.15 to 0.4 of it, and some lie between.", "The hybrid's gaps of these glasses can miss those of real films by about 2 eV either way. Silica's is 9.9 eV against a measured 8.9 (Afanas'ev and Stesmans, 2000).", "The quick quench leaves defects in some films, such as molecules of water, or silicon with under four anions."], "this_stack": {"electron_barrier_ev": 1.561, "hole_barrier_ev": 2.013, "r2scan_gap_at_one_k_point_ev": 2.103}, "mean_of_all_stacks": {"electron_barrier_ev": 1.534, "hole_barrier_ev": 2.04, "percent_with_a_gap": 100.0}, "partly_crystallised": false, "strongest_bragg_peak_of_the_cations": 0.243, "closest_pair_across_without_hydrogen": {"atoms": "Se–Mg", "angstrom": 2.89}, "hydrogens_on_no_anion": 0, "oxygens_with_two_or_more_hydrogens": 0, "quench_ps": 14.7, "structure_from_learned_potential": {"lattice_angstrom": [[11.424, 0.0, 0.0], [-5.712, 9.894, 0.0], [0.0, 0.0, 25.7]], "sites_fractional": [["W", 0.1931, 0.6581, 0.0538], ["Se", 0.8597, 0.3234, 0.9893], ["Se", 0.8611, 0.327, 0.1192], ["W", 0.3598, 0.9914, 0.054], ["Se", 0.0275, 0.6586, 0.9882], ["Se", 0.0268, 0.6584, 0.1185], ["W", 0.1921, 0.1566, 0.0542], ["Se", 0.8602, 0.8267, 0.9896], ["Se", 0.8611, 0.8245, 0.1193], ["W", 0.359, 0.4917, 0.0542], ["Se", 0.0264, 0.158, 0.99], ["Se", 0.0286, 0.1601, 0.1195], ["W", 0.5264, 0.8249, 0.056], ["Se", 0.1933, 0.4912, 0.9891], ["Se", 0.1937, 0.4925, 0.119], ["W", 0.528, 0.324, 0.0532], ["Se", 0.1932, 0.9916, 0.9891], ["Se", 0.1929, 0.9909, 0.1187], ["W", 0.6953, 0.6589, 0.0541], ["Se", 0.3583, 0.3235, 0.99], ["Se", 0.3617, 0.3248, 0.1169], ["W", 0.8617, 0.9923, 0.0555], ["Se", 0.527, 0.6584, 0.9912], ["Se", 0.5275, 0.6565, 0.1193], ["W", 0.6936, 0.1598, 0.0552], ["Se", 0.3617, 0.8247, 0.9898], ["Se", 0.3585, 0.8246, 0.1195], ["W", 0.8616, 0.4918, 0.0532], ["Se", 0.5276, 0.1572, 0.9891], ["Se", 0.5254, 0.1584, 0.1189], ["W", 0.0267, 0.8246, 0.0537], ["Se", 0.6938, 0.4923, 0.9886], ["Se", 0.6951, 0.491, 0.1171], ["W", 0.0269, 0.3256, 0.0543], ["Se", 0.6946, 0.9925, 0.9925], ["Se", 0.6938, 0.9926, 0.1203], ["O", 0.5765, 0.8283, 0.8868], ["Mg", 0.4495, 0.3296, 0.2822], ["Mg", 0.5684, 0.6318, 0.2401], ["Mg", 0.1472, 0.0015, 0.8154], ["Ga", 0.2151, 0.5587, 0.3613], ["Mg", 0.3571, 0.9684, 0.7028], ["O", 0.4511, 0.4773, 0.8828], ["Ga", 0.9948, 0.1159, 0.4328], ["O", 0.4925, 0.8187, 0.5969], ["O", 0.2371, 0.7282, 0.5516], ["Mg", 0.7345, 0.4068, 0.6264], ["Mg", 0.9876, 0.0842, 0.6563], ["O", 0.8291, 0.6626, 0.4732], ["Mg", 0.3193, 0.6379, 0.5937], ["O", 0.8072, 0.4387, 0.404], ["Mg", 0.0171, 0.5922, 0.8443], ["Mg", 0.209, 0.5131, 0.8209], ["O", 0.7296, 0.7774, 0.2826], ["O", 0.6606, 0.4824, 0.682], ["O", 0.1454, 0.5528, 0.6334], ["O", 0.9499, 0.1207, 0.2891], ["O", 0.8675, 0.5014, 0.5712], ["O", 0.9596, 0.9405, 0.4318], ["Mg", 0.3902, 0.9094, 0.5747], ["Ga", 0.1637, 0.6288, 0.6998], ["Mg", 0.1534, 0.3855, 0.4707], ["Ga", 0.4484, 0.4712, 0.5388], ["O", 0.4908, 0.3427, 0.4128], ["O", 0.7096, 0.9746, 0.5171], ["O", 0.5211, 0.6412, 0.5025], ["O", 0.4713, 0.7282, 0.2296], ["Mg", 0.5802, 0.2473, 0.5369], ["O", 0.8896, 0.5102, 0.7866], ["O", 0.0753, 0.8752, 0.3272], ["O", 0.1648, 0.0144, 0.5199], ["Mg", 0.6004, 0.8868, 0.6585], ["O", 0.8554, 0.108, 0.8816], ["O", 0.1938, 0.5125, 0.7408], ["O", 0.0512, 0.786, 0.8306], ["O", 0.5986, 0.4732, 0.2357], ["O", 0.9834, 0.7752, 0.5722], ["Mg", 0.4962, 0.1811, 0.3907], ["Ga", 0.4277, 0.8108, 0.2774], ["Ga", 0.3093, 0.2419, 0.3955], ["O", 0.8536, 0.7571, 0.7446], ["O", 0.4645, 0.1823, 0.7065], ["O", 0.0039, 0.4019, 0.8449], ["Mg", 0.0092, 0.8382, 0.5008], ["Mg", 0.3961, 0.5813, 0.7369], ["Mg", 0.9853, 0.3625, 0.6442], ["Mg", 0.6438, 0.199, 0.6899], ["O", 0.2012, 0.3268, 0.8119], ["Mg", 0.2919, 0.0332, 0.3123], ["O", 0.4704, 0.5142, 0.308], ["Mg", 0.4092, 0.1645, 0.6312], ["Mg", 0.2764, 0.3491, 0.6406], ["O", 0.8313, 0.366, 0.6801], ["Mg", 0.0595, 0.6594, 0.5963], ["O", 0.5864, 0.4307, 0.5397], ["O", 0.3128, 0.7815, 0.7251], ["Mg", 0.7765, 0.9293, 0.8516], ["Mg", 0.6358, 0.1403, 0.3156], ["O", 0.272, 0.5634, 0.432], ["O", 0.8199, 0.2905, 0.3159], ["O", 0.2759, 0.3673, 0.518], ["O", 0.4278, 0.8365, 0.453], ["O", 0.5689, 0.7193, 0.7003], ["Mg", 0.7747, 0.6062, 0.5463], ["O", 0.9714, 0.9875, 0.8223], ["Mg", 0.6174, 0.7939, 0.5519], ["O", 0.9053, 0.2695, 0.5775], ["Mg", 0.9648, 0.5948, 0.4378], ["Mg", 0.7682, 0.961, 0.2802], ["O", 0.0328, 0.9441, 0.6589], ["O", 0.2101, 0.9528, 0.7524], ["O", 0.0087, 0.1929, 0.4968], ["O", 0.7047, 0.7084, 0.5929], ["Mg", 0.1242, 0.3186, 0.7406], ["O", 0.0764, 0.5998, 0.3602], ["O", 0.8982, 0.1822, 0.3982], ["O", 0.9503, 0.0338, 0.5817], ["O", 0.6012, 0.9562, 0.3058], ["Mg", 0.6794, 0.4976, 0.4216], ["O", 0.611, 0.7814, 0.4054], ["O", 0.9366, 0.226, 0.7649], ["O", 0.2907, 0.2895, 0.2351], ["O", 0.4551, 0.0537, 0.5185], ["O", 0.733, 0.2539, 0.4945], ["Mg", 0.1217, 0.7407, 0.3057], ["Mg", 0.7567, 0.0806, 0.7462], ["Mg", 0.5263, 0.8944, 0.3804], ["Mg", 0.2345, 0.8223, 0.795], ["O", 0.4928, 0.1825, 0.3129], ["O", 0.4277, 0.6648, 0.8058], ["Ga", 0.5088, 0.3597, 0.7252], ["Mg", 0.2913, 0.9899, 0.479], ["O", 0.3826, 0.7051, 0.3412], ["Mg", 0.4973, 0.8582, 0.7628], ["O", 0.6935, 0.2078, 0.775], ["Mg", 0.8741, 0.7532, 0.3135], ["Mg", 0.558, 0.6565, 0.8533], ["O", 0.2733, 0.2005, 0.3259], ["O", 0.7489, 0.7398, 0.8546], ["O", 0.3099, 0.9653, 0.6287], ["Mg", 0.2222, 0.6964, 0.4775], ["O", 0.6044, 0.0952, 0.4013], ["O", 0.2131, 0.6789, 0.846], ["Ga", 0.7427, 0.8288, 0.7313], ["O", 0.0909, 0.2758, 0.6672], ["Ga", 0.8908, 0.3816, 0.5288], ["Mg", 0.8855, 0.8484, 0.6102], ["Mg", 0.7783, 0.778, 0.4302], ["Mg", 0.361, 0.3219, 0.8357], ["O", 0.7969, 0.9705, 0.6825], ["O", 0.9222, 0.6185, 0.2811], ["Mg", 0.1557, 0.9765, 0.5991], ["Mg", 0.7846, 0.2602, 0.4206], ["O", 0.1685, 0.2547, 0.4181], ["O", 0.0309, 0.4858, 0.482], ["O", 0.4315, 0.947, 0.8133], ["O", 0.2652, 0.1921, 0.6063], ["Mg", 0.6038, 0.6786, 0.3433], ["Mg", 0.5737, 0.5868, 0.6488], ["O", 0.3935, 0.4218, 0.7044], ["Mg", 0.4028, 0.7952, 0.8594], ["O", 0.3089, 0.1304, 0.8547], ["Mg", 0.0091, 0.2185, 0.8366], ["Mg", 0.0456, 0.8413, 0.7126], ["Mg", 0.1527, 0.2388, 0.2862], ["Mg", 0.5885, 0.0267, 0.4804], ["O", 0.5055, 0.3301, 0.7939], ["Ga", 0.8703, 0.3413, 0.7907], ["Mg", 0.8456, 0.5375, 0.718], ["Mg", 0.503, 0.1501, 0.7971], ["O", 0.6907, 0.9083, 0.7825], ["O", 0.1216, 0.7915, 0.4521], ["O", 0.5706, 0.003, 0.7042], ["Mg", 0.8838, 0.4761, 0.3345], ["O", 0.1351, 0.392, 0.3251], ["Ga", 0.8681, 0.1087, 0.5448], ["Mg", 0.1606, 0.1773, 0.5404], ["Ga", 0.8983, 0.7934, 0.8174], ["O", 0.2983, 0.0642, 0.4073], ["O", 0.7495, 0.6532, 0.3719], ["O", 0.4073, 0.5219, 0.6041], ["O", 0.5945, 0.2275, 0.6119], ["Ga", 0.4558, 0.6897, 0.4471], ["O", 0.3055, 0.8707, 0.2853], ["O", 0.027, 0.6694, 0.6862], ["Mg", 0.1058, 0.9155, 0.3996], ["Ga", 0.9522, 0.2512, 0.3318], ["H", 0.3825, 0.5062, 0.3079], ["H", 0.6283, 0.4481, 0.2049], ["H", 0.2998, 0.323, 0.2004], ["H", 0.8759, 0.5848, 0.2485], ["H", 0.8114, 0.152, 0.8974], ["H", 0.5951, 0.8493, 0.9231], ["H", 0.5015, 0.4626, 0.9094], ["H", 0.3067, 0.1029, 0.8902]]}, "structure_after_r2scan": {"lattice_angstrom": [[11.424, 0.0, 0.0], [-5.712, 9.894, 0.0], [0.0, 0.0, 25.7]], "sites_fractional": [["W", 0.2465, 0.6484, 0.0621], ["Se", 0.9135, 0.3141, 0.9965], ["Se", 0.9142, 0.315, 0.127], ["W", 0.4129, 0.9819, 0.0618], ["Se", 0.0802, 0.6482, 0.9965], ["Se", 0.0799, 0.648, 0.1269], ["W", 0.2462, 0.1479, 0.0617], ["Se", 0.9136, 0.8153, 0.9964], ["Se", 0.9138, 0.8145, 0.1272], ["W", 0.413, 0.4802, 0.0618], ["Se", 0.0792, 0.1474, 0.9965], ["Se", 0.0802, 0.148, 0.127], ["W", 0.5783, 0.8153, 0.0627], ["Se", 0.247, 0.4815, 0.9967], ["Se", 0.2466, 0.4817, 0.1266], ["W", 0.5806, 0.3145, 0.0611], ["Se", 0.2461, 0.9814, 0.9966], ["Se", 0.2463, 0.9816, 0.1269], ["W", 0.7481, 0.649, 0.0616], ["Se", 0.413, 0.3139, 0.9966], ["Se", 0.4144, 0.3133, 0.1261], ["W", 0.9136, 0.981, 0.0622], ["Se", 0.5801, 0.6487, 0.9976], ["Se", 0.5803, 0.6483, 0.1262], ["W", 0.7472, 0.1485, 0.0622], ["Se", 0.4111, 0.8148, 0.9975], ["Se", 0.4119, 0.8158, 0.1275], ["W", 0.9145, 0.481, 0.0614], ["Se", 0.5808, 0.1476, 0.9965], ["Se", 0.5799, 0.1485, 0.1268], ["W", 0.0796, 0.8146, 0.0617], ["Se", 0.7478, 0.4822, 0.9963], ["Se", 0.7483, 0.4813, 0.1257], ["W", 0.0799, 0.3142, 0.0617], ["Se", 0.7467, 0.981, 0.9981], ["Se", 0.7465, 0.9814, 0.1277], ["O", 0.5618, 0.8247, 0.8899], ["Mg", 0.4346, 0.3335, 0.28], ["Mg", 0.5614, 0.6348, 0.2384], ["Mg", 0.1386, 0.0065, 0.8151], ["Ga", 0.1991, 0.5612, 0.3594], ["Mg", 0.3426, 0.969, 0.7015], ["O", 0.445, 0.4757, 0.8851], ["Ga", 0.9816, 0.1191, 0.4288], ["O", 0.4806, 0.8213, 0.5957], ["O", 0.225, 0.7299, 0.5495], ["Mg", 0.7231, 0.4079, 0.6245], ["Mg", 0.9725, 0.0843, 0.6549], ["O", 0.8157, 0.665, 0.4711], ["Mg", 0.3073, 0.6399, 0.5919], ["O", 0.7921, 0.4382, 0.4014], ["Mg", 0.0057, 0.5943, 0.8431], ["Mg", 0.1938, 0.5112, 0.8209], ["O", 0.721, 0.7813, 0.2796], ["O", 0.6508, 0.4843, 0.6807], ["O", 0.1336, 0.555, 0.6322], ["O", 0.9375, 0.1257, 0.2859], ["O", 0.854, 0.502, 0.5688], ["O", 0.9464, 0.9435, 0.4272], ["Mg", 0.3774, 0.9115, 0.5729], ["Ga", 0.1507, 0.6291, 0.6991], ["Mg", 0.1402, 0.3872, 0.4677], ["Ga", 0.4349, 0.4736, 0.5362], ["O", 0.4776, 0.3482, 0.4061], ["O", 0.6964, 0.9756, 0.5139], ["O", 0.5063, 0.644, 0.5008], ["O", 0.4567, 0.7234, 0.2268], ["Mg", 0.5669, 0.249, 0.5347], ["O", 0.8804, 0.5096, 0.7855], ["O", 0.0673, 0.8785, 0.3237], ["O", 0.1499, 0.0155, 0.5177], ["Mg", 0.5892, 0.89, 0.6573], ["O", 0.8483, 0.1113, 0.8852], ["O", 0.1809, 0.5131, 0.7408], ["O", 0.0397, 0.7895, 0.8321], ["O", 0.5891, 0.4748, 0.2356], ["O", 0.9707, 0.7761, 0.5703], ["Mg", 0.4831, 0.1845, 0.3868], ["Ga", 0.4144, 0.8109, 0.274], ["Ga", 0.2945, 0.2444, 0.3904], ["O", 0.8435, 0.7671, 0.7469], ["O", 0.4513, 0.1839, 0.7052], ["O", 0.9916, 0.4026, 0.8465], ["Mg", 0.9966, 0.8379, 0.4987], ["Mg", 0.3841, 0.5816, 0.7371], ["Mg", 0.974, 0.3631, 0.6418], ["Mg", 0.6299, 0.2001, 0.6881], ["O", 0.1907, 0.3268, 0.8114], ["Mg", 0.2778, 0.0336, 0.3078], ["O", 0.4591, 0.5209, 0.3052], ["Mg", 0.395, 0.1661, 0.6298], ["Mg", 0.2634, 0.3507, 0.6391], ["O", 0.8186, 0.3637, 0.6778], ["Mg", 0.047, 0.6605, 0.594], ["O", 0.5724, 0.4321, 0.5349], ["O", 0.2995, 0.7823, 0.7247], ["Mg", 0.7606, 0.9326, 0.8538], ["Mg", 0.6214, 0.1414, 0.3117], ["O", 0.2588, 0.5653, 0.4293], ["O", 0.8049, 0.2936, 0.311], ["O", 0.2626, 0.3691, 0.515], ["O", 0.416, 0.8384, 0.4501], ["O", 0.5568, 0.7231, 0.7003], ["Mg", 0.7603, 0.6061, 0.5439], ["O", 0.9642, 0.9965, 0.8247], ["Mg", 0.6048, 0.7963, 0.55], ["O", 0.8957, 0.2723, 0.5745], ["Mg", 0.9528, 0.5955, 0.434], ["Mg", 0.7575, 0.9646, 0.2786], ["O", 0.0174, 0.9432, 0.6574], ["O", 0.1961, 0.9534, 0.7519], ["O", 0.9956, 0.1933, 0.4935], ["O", 0.6901, 0.7081, 0.5914], ["Mg", 0.1105, 0.3189, 0.74], ["O", 0.0597, 0.6019, 0.3585], ["O", 0.8831, 0.1846, 0.3947], ["O", 0.9335, 0.0336, 0.5803], ["O", 0.5874, 0.9565, 0.3021], ["Mg", 0.6668, 0.4994, 0.4195], ["O", 0.5962, 0.7787, 0.4018], ["O", 0.925, 0.2248, 0.7661], ["O", 0.28, 0.3116, 0.2308], ["O", 0.4411, 0.0552, 0.5161], ["O", 0.719, 0.2545, 0.4923], ["Mg", 0.1118, 0.7419, 0.3025], ["Mg", 0.7447, 0.0835, 0.7455], ["Mg", 0.5115, 0.8945, 0.3774], ["Mg", 0.2225, 0.8237, 0.7947], ["O", 0.4779, 0.1829, 0.3089], ["O", 0.4176, 0.6635, 0.8065], ["Ga", 0.4977, 0.3622, 0.7237], ["Mg", 0.2776, 0.9943, 0.4764], ["O", 0.3631, 0.7094, 0.3379], ["Mg", 0.4852, 0.8605, 0.7612], ["O", 0.6828, 0.2102, 0.775], ["Mg", 0.8671, 0.7577, 0.3098], ["Mg", 0.5482, 0.6556, 0.8545], ["O", 0.2587, 0.2016, 0.3203], ["O", 0.7407, 0.7465, 0.8578], ["O", 0.2963, 0.9669, 0.6271], ["Mg", 0.2097, 0.6993, 0.4751], ["O", 0.5897, 0.0965, 0.3977], ["O", 0.2017, 0.6799, 0.846], ["Ga", 0.7304, 0.8335, 0.7317], ["O", 0.0781, 0.2765, 0.6665], ["Ga", 0.8781, 0.383, 0.5261], ["Mg", 0.8716, 0.8475, 0.608], ["Mg", 0.7669, 0.7807, 0.4277], ["Mg", 0.3527, 0.3256, 0.8352], ["O", 0.784, 0.9756, 0.6833], ["O", 0.9134, 0.6223, 0.2771], ["Mg", 0.1414, 0.9778, 0.5973], ["Mg", 0.7694, 0.2605, 0.4186], ["O", 0.1544, 0.2582, 0.4133], ["O", 0.0173, 0.4869, 0.4789], ["O", 0.4196, 0.9473, 0.8129], ["O", 0.2514, 0.1942, 0.6042], ["Mg", 0.599, 0.6795, 0.3407], ["Mg", 0.5596, 0.5879, 0.6483], ["O", 0.3846, 0.4265, 0.7021], ["Mg", 0.3931, 0.7938, 0.8575], ["O", 0.3029, 0.1336, 0.8536], ["Mg", 0.9984, 0.2066, 0.8357], ["Mg", 0.0304, 0.8419, 0.7119], ["Mg", 0.1401, 0.2475, 0.2831], ["Mg", 0.5743, 0.0277, 0.4779], ["O", 0.4965, 0.3348, 0.7927], ["Ga", 0.8599, 0.3401, 0.7925], ["Mg", 0.8347, 0.5319, 0.7167], ["Mg", 0.4925, 0.1522, 0.7965], ["O", 0.6782, 0.9119, 0.7836], ["O", 0.1093, 0.7944, 0.4492], ["O", 0.5571, 0.0047, 0.7033], ["Mg", 0.8678, 0.4783, 0.3315], ["O", 0.1192, 0.397, 0.3219], ["Ga", 0.8552, 0.11, 0.5418], ["Mg", 0.1473, 0.1795, 0.5377], ["Ga", 0.8887, 0.8012, 0.8191], ["O", 0.2851, 0.0687, 0.4041], ["O", 0.745, 0.6572, 0.3691], ["O", 0.3946, 0.5232, 0.602], ["O", 0.5803, 0.2303, 0.6098], ["Ga", 0.4425, 0.6908, 0.4446], ["O", 0.2924, 0.8725, 0.2782], ["O", 0.0138, 0.6703, 0.6861], ["Mg", 0.093, 0.9178, 0.3964], ["Ga", 0.9373, 0.2557, 0.3285], ["H", 0.3748, 0.521, 0.305], ["H", 0.6325, 0.4501, 0.2094], ["H", 0.2945, 0.3783, 0.205], ["H", 0.8711, 0.5897, 0.2438], ["H", 0.811, 0.1653, 0.8972], ["H", 0.5783, 0.8403, 0.9266], ["H", 0.5046, 0.4606, 0.9069], ["H", 0.3054, 0.1051, 0.8886]]}, "definitions": "The barrier for holes is the channel's valence edge less the insulator's, and that for electrons is the insulator's conduction edge less the channel's. By our own rule, the glass's valence edge passes over one filled level for every 20 anions, which in oxides usually puts it 0.2 to 0.7 eV under the highest, and with nitrogen can put it further. Its conduction edge passes over up to as many empty levels that are spread over fewer than ten atoms.", "run_times": ["r²SCAN and HSE06 on the channel in our DFT code, 2 runs (3 to 12 atoms): 24 to 45 s each on 16 vCPUs (AMD EPYC, Intel Xeon).", "melt, quench and vibrations of the glass with PET-MAD, 6 runs (126 atoms): 2,726 to 3,379 s each on 4 vCPUs (AMD EPYC).", "r²SCAN relaxation of the glass in our DFT code, 6 runs (126 atoms): 96 to 227 s each on 16 vCPUs (AMD EPYC).", "levels of the glass in our DFT code, once with HSE06 and twice with dielectric-dependent PBE0, 6 runs (126 atoms): 321 to 551 s each on 16 vCPUs (AMD EPYC).", "melt and quench of the film with PET-MAD, 16 runs (159 atoms): 1,903 to 3,832 s each on 4 vCPUs (AMD EPYC).", "relaxation of the sheet on the film with PET-MAD and D3, 16 runs (195 atoms): 452 to 760 s each on 4 vCPUs (AMD EPYC).", "r²SCAN+rVV10 relaxation of the stack in our DFT code, 16 runs (195 atoms): 82 to 324 s each on 16 vCPUs (AMD EPYC, Intel Xeon)."]}